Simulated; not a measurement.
{"formula": "Y3Mg3CuGaAl", "space_group": "P-6", "property": "plasma frequency and Fermi velocity", "method": {"name": "r²SCAN", "program": "The DFT code and BoltzTraP2 26.3.1", "known_error": "In our tests on 28 metals, its plasma frequencies missed the measured ones by 13% in the median and were mostly too high, most of all in the magnets Fe and FeSn, at 1.7 and 2.6 times the measured."}, "notes": ["BoltzTraP2 interpolated the bands from 120 irreducible k-points. The sums over the Fermi surface are at 300 K, without spin–orbit coupling. The plasma frequency is Drude's, unscreened. All electrons are taken to have one mean free path λ, which isn't calculated. Correlations that make electrons heavier are left out."], "values": {"plasma_frequency_eV": 3.07, "rms_fermi_velocity_1e5_m_per_s": 4.67, "resistivity_times_mean_free_path_1e-16_ohm_m2": 26.3, "lowest_plasma_frequency_eV": 1.74, "highest_plasma_frequency_eV": 4.71, "resistivity_times_mean_free_path_along_best_axis_1e-16_ohm_m2": 11.0, "resistivity_times_mean_free_path_along_worst_axis_1e-16_ohm_m2": 87.0}, "structure": {"cell": {"a": 7.353, "c": 4.322}, "sites": [["Y", "3j", 0.006, 0.4158, 0], ["Mg", "3k", 0.0011, 0.7612, 0.5], ["Cu", "1a", 0, 0, 0], ["Ga", "1d", "1/3", "2/3", 0.5], ["Al", "1f", "2/3", "1/3", 0.5]], "relaxed_in": "r²SCAN", "starting_structure": "a calculated one from the Open Quantum Materials Database"}, "ground_state": {"method": "r²SCAN", "program": "dft", "energy_above_hull_meV_per_atom": 0, "magnetic_order": "none"}, "notes_on_the_results": {"notes": ["The plasma frequency is 1.74 eV in the ab plane and 4.71 along c, with a root mean square of 3.07. On their own k-mesh, these sums have 0.37 states per eV and atom at the Fermi level.", "The resistivity times λ is 87.0 × 10⁻¹⁶ Ω m² in the ab plane and 11.0 along c, with a harmonic mean of 26.3."]}, "run_times": {"this_property": ["r²SCAN single point with band energies (9 atoms, 243 k-points, bands at 54 k-points): 31 s on 4 vCPUs (AMD EPYC).", "r²SCAN single point with band energies, 2 runs (9 atoms, 243 k-points): 10 s (bands at 120 k-points) and 17 s (bands at 320 k-points) on 16 vCPUs (AMD EPYC).", "BoltzTraP2, band interpolation and Boltzmann transport, 2 runs (9 atoms): 5 s (6 bands, 54 irreducible k-points) and 5 s (7 bands, 120 irreducible k-points) on 4 vCPUs (AMD EPYC).", "Together these used 9.9 vCPU-minutes."]}}